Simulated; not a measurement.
{"material": "amorphous SiO₂/largely crystalline HfO₂ with an oxide layer of 75% Sr and 25% Sn", "family": "dipole layers between amorphous silica and largely crystalline hafnia", "design": {"dopant": "Sr", "codopant": "Sn", "share": 25}, "added_cations_1e14_per_cm2": {"Sn": 1.81, "Sr": 5.44}, "method": "Learned potentials made this structure. NEP89 quenched the two films, and PET-MAD relaxed them, and then, with every mass set to 25 u, melted the middle of the stack at 5000 K, held it at 3200 K for 4.5 ps, cooled it to 1400 K in 9 ps and then to 100 K, and relaxed it. r²SCAN at 500 eV (PAW, Γ point, dipole correction) then relaxed it for up to 12 steps, towards 0.12 eV/Å. Atoms tagged 0 stayed where the potentials put them, and those tagged 2 moved as one body. The undoped stacks' and crystalline oxides' values were calculated beforehand in the DFT code, with the same PAW files. A threshold shift is the vacuum step of a blank, which is the same stack with a layer of HfO₂, less this stack's.", "check_against_measurements": "This method missed its check: for six elements, differences between mean shifts were 0.32 V off, where 0.25 was allowed and predicting no change gives 0.44. That supports a large change's direction, and not its size. The other quantities are unchecked. No measured shift was compared for Sn. Measured with Sr alone, in other stacks: the most negative of five caps of unknown dose (Kirsch et al., Applied Physics Letters, 2008), whose shifts were 0.25 to 0.6 V in size (Sivasubramani et al., VLSI Symposium 2007).", "limits": "There is no silicon channel, gate metal or fixed charge, and the layer was put at the interface by hand. The potentials have no explicit long-range electrostatics. PET-MAD's energies favour large dipoles more than r²SCAN's do, so it probably exaggerates differences between layers. The slab's free faces can set its gap. The melt's height is fixed by an assumed volume for each oxide, which the added thickness mostly repeats.", "note": "This is one small glass. Its step scatters from glass to glass by 0.6 to 1.2 V, depending on the layer, so only the mean of many is a prediction. A state's shares are as the DFT code divides it among the atoms, and another division would give other shares.", "zero_of_the_shifts": "The blank only adds HfO₂ to HfO₂, which should shift nothing, yet its vacuum step lies 0.26 ± 0.05 V from that of the stack with no layer, for an unknown cause. So the zero of these shifts is unsure by about that much, and those from the blank were mostly more negative than the measured ones.", "threshold_shift_of_all_cells_V": {"mean": -0.89, "standard_error": 0.088, "cells": 121, "mean_from_the_stack_with_no_layer": -0.623}, "r2SCAN": {"vacuum_step_hafnia_less_silica_eV": -1.531, "slab_gap_eV": 3.592, "highest_filled_state_shares": {"O": 0.95, "Si": 0.03, "Hf": 0.0, "Sn": 0.0, "Sr": 0.01}, "lowest_empty_state_shares": {"O": 0.42, "Si": 0.0, "Hf": 0.56, "Sn": 0.01, "Sr": 0.01}, "threshold_shift_V": -0.062, "largest_force_left_eV_per_angstrom": 0.063, "dopants": {"Sn": {"effective_coordination_number": 5.28, "oxygen_bond_angstrom": 2.043, "share_of_its_oxygens_on_Si": 0.27, "share_of_its_oxygens_on_Hf": 0.73}, "Sr": {"effective_coordination_number": 5.8, "oxygen_bond_angstrom": 2.559, "share_of_its_oxygens_on_Si": 0.47, "share_of_its_oxygens_on_Hf": 0.63}}, "Si_O_Si_bridges": 42, "oxygens_on_one_Si": 12, "O_O_bonds": 0}, "structure_from_the_learned_potentials": {"cell_angstrom": [10.5, 10.5, 29.0], "elements": "O O O Si O O Si O O Si Si Si O O Si Si O Si O Si O Si Si Si O O Si O Si O O O Si Si O O Si O O Si O O Si O O O O O O O O O O Si O Si Si O O Si O O O O O O O O Si O O O O O O O Hf Hf Hf Hf Hf Hf O Hf O Hf O O O O Hf O Hf O O O Hf O O Hf O O O O O O Hf Hf O O O O Hf Hf O O O O O O O O O O Hf O O O O O Hf Hf Hf Hf O Hf O Hf O O O O O Hf O Sn Sr O O O Sr Sr O Sr O O O Sr Sr O Sn O", "tags": "100100001000001110111101111100100010100001000010111100110001100001110101211222212111111212221122221122111111212121212111212221212211222212121221111111111111111111", "positions_angstrom": [[1.564, 2.23, 14.827], [1.394, 6.51, 7.502], [8.62, 4.161, 5.244], [0.958, 6.21, 10.854], [8.257, 10.079, 8.784], [5.277, 7.773, 5.716], [3.845, 8.242, 6.284], [9.301, 0.424, 6.682], [5.147, 8.402, 10.163], [4.896, 7.31, 8.994], [1.675, 0.043, 8.87], [8.517, 4.153, 8.372], [9.757, 8.275, 7.416], [2.667, 0.768, 7.833], [8.216, 9.941, 10.405], [9.515, 1.764, 12.164], [6.732, 4.185, 12.192], [6.628, 7.547, 6.57], [4.841, 5.91, 9.765], [1.89, 2.716, 13.328], [4.08, 1.73, 9.951], [1.166, 7.464, 13.773], [4.367, 3.67, 6.287], [5.583, 9.473, 11.33], [8.64, 1.555, 13.558], [0.269, 4.744, 10.85], [9.216, 4.489, 11.197], [9.301, 0.394, 11.29], [2.022, 5.938, 6.119], [6.277, 7.185, 8.137], [6.698, 10.49, 10.738], [3.202, 4.806, 6.152], [3.911, 0.792, 6.822], [8.727, 9.536, 7.333], [6.302, 2.813, 9.849], [3.847, 7.892, 7.888], [3.315, 0.94, 11.136], [3.892, 2.138, 5.864], [4.679, 3.568, 7.876], [0.535, 7.675, 8.222], [0.061, 2.708, 6.413], [2.574, 4.199, 13.374], [7.195, 4.681, 5.914], [7.486, 8.92, 6.502], [1.434, 8.998, 8.466], [0.747, 5.16, 5.402], [2.888, 1.735, 12.46], [3.81, 9.864, 6.041], [0.237, 7.077, 9.692], [6.875, 9.57, 15.28], [8.388, 8.497, 11.036], [5.767, 1.947, 12.518], [7.202, 4.192, 7.452], [10.064, 4.243, 6.064], [8.983, 5.354, 12.567], [3.948, 5.426, 11.068], [5.148, 2.332, 8.805], [7.341, 6.294, 5.853], [0.371, 0.977, 8.668], [5.761, 3.147, 11.386], [2.077, 0.18, 10.416], [2.702, 7.331, 5.53], [9.688, 4.899, 7.515], [8.979, 2.593, 8.489], [5.714, 4.137, 5.436], [2.503, 5.889, 10.554], [4.31, 3.867, 11.172], [8.365, 4.915, 9.829], [9.943, 1.676, 7.537], [4.506, 6.133, 12.391], [5.21, 1.019, 7.818], [8.845, 2.935, 11.31], [9.828, 0.842, 23.756], [5.018, 7.119, 15.25], [9.982, 9.701, 20.064], [1.079, 3.236, 21.74], [2.831, 4.653, 22.221], [1.079, 1.99, 23.328], [8.085, 7.235, 23.331], [1.309, 5.707, 16.821], [6.331, 4.654, 22.22], [8.044, 2.164, 19.559], [6.811, 8.723, 17.68], [8.654, 5.725, 18.561], [8.013, 7.141, 14.55], [3.885, 5.592, 14.326], [4.894, 3.477, 17.657], [8.09, 8.484, 21.748], [8.009, 3.603, 18.169], [1.08, 5.763, 21.941], [9.832, 9.899, 22.234], [1.082, 8.485, 21.748], [1.129, 3.661, 19.594], [9.933, 4.863, 19.984], [9.835, 8.531, 23.71], [2.83, 8.533, 23.704], [8.08, 1.988, 23.326], [2.828, 3.285, 23.696], [9.679, 5.668, 16.722], [9.216, 5.633, 14.62], [9.829, 3.284, 23.701], [4.58, 0.515, 21.937], [9.724, 7.538, 18.722], [10.175, 2.101, 19.68], [7.023, 5.854, 17.058], [5.986, 4.699, 20.098], [8.016, 8.892, 19.425], [6.496, 3.932, 16.635], [4.582, 5.767, 21.933], [1.06, 3.905, 17.622], [6.328, 3.284, 23.692], [2.901, 4.546, 20.116], [2.828, 9.901, 22.23], [6.439, 0.204, 16.85], [2.835, 6.09, 23.749], [8.028, 0.562, 18.34], [8.082, 0.511, 21.942], [2.75, 7.414, 14.076], [0.892, 0.669, 17.374], [6.38, 9.557, 20.201], [2.83, 0.845, 23.752], [6.885, 1.973, 15.843], [1.078, 0.513, 21.943], [4.578, 3.241, 21.737], [6.33, 9.902, 22.229], [6.103, 1.922, 19.756], [6.332, 6.091, 23.748], [7.438, 6.959, 19.517], [8.086, 3.235, 21.74], [8.083, 5.764, 21.937], [1.023, 0.603, 19.24], [4.696, 3.301, 19.66], [4.579, 1.99, 23.322], [4.583, 7.237, 23.327], [9.831, 6.089, 23.753], [9.832, 4.65, 22.225], [4.565, 0.228, 16.533], [1.082, 7.236, 23.332], [1.863, 6.784, 18.416], [6.333, 8.533, 23.701], [2.468, 2.046, 19.346], [4.581, 8.489, 21.745], [6.328, 0.844, 23.75], [0.903, 7.958, 19.704], [6.074, 8.738, 12.655], [6.964, 2.868, 13.854], [2.972, 2.113, 16.721], [4.217, 10.237, 11.762], [0.834, 6.999, 12.241], [2.975, 5.138, 16.035], [6.917, 6.643, 11.674], [5.084, 7.154, 19.688], [0.317, 8.743, 14.137], [4.303, 9.348, 14.292], [0.467, 2.354, 12.529], [0.661, 6.165, 14.751], [5.545, 4.192, 14.83], [8.595, 9.339, 13.422], [9.937, 1.991, 16.02], [2.194, 9.469, 19.681], [6.725, 7.606, 16.008], [8.28, 3.932, 15.046]]}, "structure_after_r2SCAN": {"cell_angstrom": [10.5, 10.5, 29.0], "elements": "O O O Si O O Si O O Si Si Si O O Si Si O Si O Si O Si Si Si O O Si O Si O O O Si Si O O Si O O Si O O Si O O O O O O O O O O Si O Si Si O O Si O O O O O O O O Si O O O O O O O Hf Hf Hf Hf Hf Hf O Hf O Hf O O O O Hf O Hf O O O Hf O O Hf O O O O O O Hf Hf O O O O Hf Hf O O O O O O O O O O Hf O O O O O Hf Hf Hf Hf O Hf O Hf O O O O O Hf O Sn Sr O O O Sr Sr O Sr O O O Sr Sr O Sn O", "tags": "100100001000001110111101111100100010100001000010111100110001100001110101211222212111111212221122221122111111212121212111212221212211222212121221111111111111111111", "positions_angstrom": [[1.298, 2.197, 14.73], [1.394, 6.51, 7.502], [8.62, 4.161, 5.244], [0.87, 6.138, 10.789], [8.257, 10.079, 8.784], [5.277, 7.773, 5.716], [3.845, 8.242, 6.284], [9.301, 0.424, 6.682], [5.109, 8.4, 10.153], [4.896, 7.31, 8.994], [1.675, 0.043, 8.87], [8.517, 4.153, 8.372], [9.757, 8.275, 7.416], [2.667, 0.768, 7.833], [8.16, 9.889, 10.386], [9.401, 1.715, 12.1], [6.605, 4.152, 12.193], [6.628, 7.547, 6.57], [4.807, 5.91, 9.754], [1.724, 2.658, 13.25], [4.087, 1.714, 9.968], [0.944, 7.322, 13.723], [4.367, 3.67, 6.287], [5.539, 9.455, 11.321], [8.526, 1.527, 13.499], [0.187, 4.669, 10.782], [9.138, 4.434, 11.16], [9.234, 0.33, 11.264], [2.022, 5.938, 6.119], [6.277, 7.185, 8.137], [6.656, 10.466, 10.73], [3.202, 4.806, 6.152], [3.911, 0.792, 6.822], [8.727, 9.536, 7.333], [6.288, 2.827, 9.836], [3.847, 7.892, 7.888], [3.29, 0.933, 11.143], [3.892, 2.138, 5.864], [4.679, 3.568, 7.876], [0.535, 7.675, 8.222], [0.061, 2.708, 6.413], [2.366, 4.151, 13.281], [7.195, 4.681, 5.914], [7.486, 8.92, 6.502], [1.434, 8.998, 8.466], [0.747, 5.16, 5.402], [2.812, 1.686, 12.48], [3.81, 9.864, 6.041], [0.168, 7.05, 9.655], [6.678, 9.477, 15.182], [8.292, 8.439, 11.006], [5.642, 1.899, 12.422], [7.202, 4.192, 7.452], [10.064, 4.243, 6.064], [8.891, 5.279, 12.526], [3.859, 5.421, 11.009], [5.148, 2.332, 8.805], [7.341, 6.294, 5.853], [0.371, 0.977, 8.668], [5.661, 3.138, 11.338], [2.062, 0.173, 10.414], [2.702, 7.331, 5.53], [9.688, 4.899, 7.515], [8.979, 2.593, 8.489], [5.714, 4.137, 5.436], [2.416, 5.848, 10.468], [4.216, 3.861, 11.111], [8.302, 4.911, 9.812], [9.943, 1.676, 7.537], [4.357, 6.121, 12.356], [5.21, 1.019, 7.818], [8.715, 2.891, 11.265], [9.357, 0.673, 23.571], [4.779, 7.029, 15.126], [9.545, 9.557, 19.903], [0.607, 3.066, 21.555], [2.36, 4.483, 22.036], [0.607, 1.821, 23.142], [7.613, 7.065, 23.146], [1.043, 5.547, 16.698], [5.859, 4.484, 22.035], [7.596, 2.032, 19.448], [6.442, 8.58, 17.528], [8.244, 5.59, 18.406], [7.758, 7.044, 14.403], [3.663, 5.492, 14.248], [4.499, 3.243, 17.479], [7.619, 8.315, 21.563], [7.606, 3.462, 18.041], [0.609, 5.594, 21.755], [9.36, 9.73, 22.049], [0.611, 8.315, 21.562], [0.685, 3.481, 19.407], [9.506, 4.697, 19.816], [9.363, 8.362, 23.525], [2.359, 8.364, 23.519], [7.608, 1.818, 23.141], [2.357, 3.116, 23.511], [9.387, 5.578, 16.633], [8.966, 5.553, 14.573], [9.358, 3.114, 23.516], [4.108, 0.345, 21.752], [9.285, 7.41, 18.589], [9.734, 1.941, 19.489], [6.687, 5.718, 16.884], [5.512, 4.55, 19.904], [7.577, 8.74, 19.291], [6.113, 3.788, 16.527], [4.11, 5.598, 21.748], [0.715, 3.725, 17.428], [5.856, 3.115, 23.506], [2.44, 4.37, 19.937], [2.357, 9.732, 22.045], [6.142, 0.084, 16.714], [2.364, 5.921, 23.564], [7.595, 0.405, 18.27], [7.611, 0.342, 21.756], [2.516, 7.3, 14.038], [0.481, 0.466, 17.216], [5.895, 9.369, 20.014], [2.358, 0.675, 23.567], [6.607, 1.862, 15.717], [0.606, 0.343, 21.758], [4.106, 3.072, 21.552], [5.858, 9.733, 22.044], [5.663, 1.781, 19.644], [5.86, 5.922, 23.563], [6.998, 6.796, 19.345], [7.614, 3.066, 21.554], [7.611, 5.595, 21.752], [0.576, 0.431, 19.086], [4.241, 3.141, 19.481], [4.107, 1.821, 23.136], [4.112, 7.068, 23.142], [9.359, 5.92, 23.568], [9.36, 4.481, 22.04], [4.272, 0.043, 16.356], [0.61, 7.066, 23.147], [1.479, 6.647, 18.306], [5.861, 8.364, 23.516], [2.026, 1.865, 19.188], [4.11, 8.32, 21.56], [5.856, 0.675, 23.565], [0.471, 7.812, 19.544], [5.993, 8.691, 12.637], [6.793, 2.783, 13.784], [2.621, 1.796, 16.623], [4.169, 10.208, 11.749], [0.701, 6.909, 12.173], [2.775, 5.099, 15.996], [6.824, 6.596, 11.674], [4.63, 7.071, 19.458], [0.065, 8.567, 14.118], [4.063, 9.202, 14.159], [0.373, 2.284, 12.37], [0.437, 5.996, 14.664], [5.273, 4.075, 14.704], [8.431, 9.318, 13.394], [9.646, 2.004, 15.947], [1.773, 9.324, 19.563], [6.481, 7.501, 15.854], [8.031, 3.855, 14.981]]}, "run_times": ["melt and quench of 2 cells with the learned potential PET-MAD, 64 runs (162 atoms): 2,131 to 4,715 s each on 4 vCPUs (AMD EPYC, Intel Xeon).", "r²SCAN relaxation, 127 runs (162 atoms): 116 to 2,075 s each on 16 vCPUs (AMD EPYC, Intel Xeon).", "HSE06 single point, 3 runs (162 atoms): 518 to 958 s each on 16 vCPUs (AMD EPYC)."]}